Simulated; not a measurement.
{"material": "amorphous Hf₀.₆Zr₀.₄O₂ on Ge", "family": "amorphous insulators on silicon, germanium and other cubic channels", "design": {"channel": "Ge", "host": "Hf", "guest": "Zr", "share": 0.4, "nitrogen": 0}, "what": "one periodic stack of amorphous Hf₀.₆Zr₀.₄O₂ and Ge(001), with two interfaces", "formula": "Hf24Zr16Ge88O96", "method": "A stack is periodic, with two abrupt interfaces on Ge(001), and has no native oxide, interlayer, hydrogen or fixed charge. The insulator has just enough extra anions to take the electrons of the faces' cut bonds. The insulator was melted and quenched between the faces by the learned potential PET-MAD, with every mass set to 25 u, under restraints that keep the channel whole, its back bonds free of anions, the anions apart and the film unpolarised. Then r²SCAN relaxed it for up to about eight steps at one k-point, with the channel's inner planes held, and lined up the two sides by the potentials at their atoms. The insulator's edges are medians over 6 cells of the glass alone, which PET-MAD quenched and r²SCAN relaxed. They are from PBE0 with 1/ε∞ of exact exchange, in one snapshot of PET-MAD's zero-point and 300 K vibrations. The channel's edges are HSE06's at r²SCAN's lattice, with the valence edge raised as spin–orbit coupling raises r²SCAN's. The code is our DFT code, but for the channel's lattice and spin–orbit shift and the glass's ε∞, which are VASP's.", "check_against_measurements": {"summary": "This method failed its check, against internal photoemission from one group on 12 channels and photoemission from seven groups on silicon. Between channels, a change in the insulator's conduction edge over the channel's valence edge was 0.68 eV off (root mean square), where 0.5 was allowed and predicting no change gives 0.70. A change of insulator was 0.69 eV off for electrons, against 0.64, and 0.87 for holes, against 0.92. Without silica, both were about twice as far off as predicting no change. Against internal photoemission, the conduction edges of insulators other than silica lay 0.5 eV too low on silicon, on average, and 0.5 eV too high on germanium. Barriers for holes were 0.7 eV too high on average, and Al₂O₃'s and HfO₂'s on silicon 0.9 to 2.3 eV too high. Nine of the alloy channels weren't compared, SiGe among them. The channel's gap, which the barrier for electrons subtracts, is unchecked, as are the density, the permittivity and the bonds.", "properties": {}}, "caveats": ["The potential feels no long-range field, and it sets where the ions near the interface end up, and so the interface's dipole. Melting eight pairs again in r²SCAN moved their mean barriers by up to 0.7 eV, and the standard errors leave that out.", "A stack has a gap if r²SCAN gives it over 0.3 eV at its one k-point. The others are averaged in, and the mean is unsound if they are the majority.", "By our own rule, a cell is partly crystallised if its cations' strongest Bragg peak is over half a perfect crystal's. Glassy ones have 0.15 to 0.4 of it, and some lie between.", "The hybrid's gaps of these glasses can miss those of real films by about 2 eV either way. Silica's is 9.9 eV against a measured 8.9 (Afanas'ev and Stesmans, 2000)."], "against_photoemission": "This very pair wasn't compared. In the check's HfO₂ on Ge, the insulator's conduction edge over the channel's valence edge is 0.52 eV above one group's measured value, and the barrier for holes is within 0.1 eV of what follows from that group's gap of the insulator. This design may miss by another amount.", "this_stack": {"electron_barrier_ev": 2.547, "hole_barrier_ev": 2.632, "r2scan_gap_at_one_k_point_ev": 0.697}, "mean_of_all_stacks": {"electron_barrier_ev": 2.346, "hole_barrier_ev": 2.833, "percent_with_a_gap": 100.0}, "partly_crystallised": false, "strongest_bragg_peak_of_the_cations": 0.296, "mean_atom_of_the_channel_faces": {"bonds_to_insulator_anions": 2.125, "bonds_to_insulator_cations": 0.0, "bonds_along_the_face": 0.0, "share_with_under_four_bonds": 0.0}, "largest_force_left_ev_angstrom": 0.072, "quench_ps": 14.1, "structure_from_learned_potential": {"lattice_angstrom": [[11.361, 0.0, 0.0], [0.0, 11.361, 0.0], [0.0, 0.0, 29.767]], "sites_fractional": [["Ge", 0.9795, 0.9703, 0.475], ["Ge", 0.2905, 0.2497, 0.485], ["Ge", 0.0242, 0.5191, 0.4798], ["Ge", 0.2426, 0.735, 0.4689], ["Ge", 0.5419, 0.0348, 0.4777], ["Ge", 0.7724, 0.219, 0.5], ["Ge", 0.5003, 0.4593, 0.4822], ["Ge", 0.777, 0.7547, 0.4742], ["Ge", 0.1377, 0.3655, 0.4376], ["Ge", 0.3958, 0.1328, 0.4283], ["Ge", 0.1231, 0.8721, 0.4254], ["Ge", 0.392, 0.611, 0.4327], ["Ge", 0.6489, 0.3559, 0.4349], ["Ge", 0.8758, 0.1261, 0.4325], ["Ge", 0.6293, 0.8738, 0.4326], ["Ge", 0.8905, 0.6224, 0.4263], ["Ge", 0.0043, 0.2523, 0.3858], ["Ge", 0.2565, 0.0056, 0.3838], ["Ge", 0.0023, 0.7512, 0.3782], ["Ge", 0.2521, 0.4968, 0.3851], ["Ge", 0.5111, 0.2598, 0.3811], ["Ge", 0.7508, 0.0013, 0.3834], ["Ge", 0.502, 0.7496, 0.3841], ["Ge", 0.7504, 0.4982, 0.3841], ["Ge", 0.125, 0.125, 0.334], ["Ge", 0.375, 0.375, 0.334], ["Ge", 0.125, 0.625, 0.334], ["Ge", 0.375, 0.875, 0.334], ["Ge", 0.625, 0.125, 0.334], ["Ge", 0.875, 0.375, 0.334], ["Ge", 0.625, 0.625, 0.334], ["Ge", 0.875, 0.875, 0.334], ["Ge", 0.0, 0.0, 0.2862], ["Ge", 0.25, 0.25, 0.2862], ["Ge", 0.0, 0.5, 0.2862], ["Ge", 0.25, 0.75, 0.2862], ["Ge", 0.5, 0.0, 0.2862], ["Ge", 0.75, 0.25, 0.2862], ["Ge", 0.5, 0.5, 0.2862], ["Ge", 0.75, 0.75, 0.2862], ["Ge", 0.125, 0.375, 0.2385], ["Ge", 0.375, 0.125, 0.2385], ["Ge", 0.125, 0.875, 0.2385], ["Ge", 0.375, 0.625, 0.2385], ["Ge", 0.625, 0.375, 0.2385], ["Ge", 0.875, 0.125, 0.2385], ["Ge", 0.625, 0.875, 0.2385], ["Ge", 0.875, 0.625, 0.2385], ["Ge", 0.0, 0.25, 0.1908], ["Ge", 0.25, 0.0, 0.1908], ["Ge", 0.0, 0.75, 0.1908], ["Ge", 0.25, 0.5, 0.1908], ["Ge", 0.5, 0.25, 0.1908], ["Ge", 0.75, 0.0, 0.1908], ["Ge", 0.5, 0.75, 0.1908], ["Ge", 0.75, 0.5, 0.1908], ["Ge", 0.125, 0.125, 0.1431], ["Ge", 0.375, 0.375, 0.1431], ["Ge", 0.125, 0.625, 0.1431], ["Ge", 0.375, 0.875, 0.1431], ["Ge", 0.625, 0.125, 0.1431], ["Ge", 0.875, 0.375, 0.1431], ["Ge", 0.625, 0.625, 0.1431], ["Ge", 0.875, 0.875, 0.1431], ["Ge", 0.0003, 0.9953, 0.0922], ["Ge", 0.2459, 0.2515, 0.0956], ["Ge", 0.0046, 0.4945, 0.0898], ["Ge", 0.2463, 0.7474, 0.0939], ["Ge", 0.5074, 0.9913, 0.0964], ["Ge", 0.7543, 0.25, 0.0966], ["Ge", 0.5028, 0.4991, 0.096], ["Ge", 0.7547, 0.7501, 0.0924], ["Ge", 0.1292, 0.3604, 0.0395], ["Ge", 0.3739, 0.1169, 0.0559], ["Ge", 0.1202, 0.8625, 0.0421], ["Ge", 0.3715, 0.616, 0.0489], ["Ge", 0.6333, 0.376, 0.05], ["Ge", 0.8747, 0.1291, 0.0478], ["Ge", 0.6277, 0.8739, 0.0432], ["Ge", 0.8801, 0.6263, 0.0422], ["Ge", 0.008, 0.2191, 0.992], ["Ge", 0.274, 0.9793, 0.0058], ["Ge", 0.9883, 0.7521, 0.9859], ["Ge", 0.2931, 0.4599, 0.9977], ["Ge", 0.5017, 0.2411, 0.0132], ["Ge", 0.7214, 0.0404, 0.9999], ["Ge", 0.4886, 0.745, 0.002], ["Ge", 0.7272, 0.5223, 0.9988], ["O", 0.8698, 0.4357, 0.6095], ["O", 0.0357, 0.3335, 0.8236], ["Hf", 0.4392, 0.3483, 0.7827], ["Zr", 0.6183, 0.9702, 0.6296], ["O", 0.0898, 0.8541, 0.8115], ["O", 0.1146, 0.5762, 0.6137], ["O", 0.8271, 0.6881, 0.6196], ["O", 0.7655, 0.6802, 0.5274], ["Zr", 0.4897, 0.5335, 0.5973], ["O", 0.4962, 0.6212, 0.8577], ["O", 0.3412, 0.3898, 0.8427], ["O", 0.8207, 0.4714, 0.7471], ["O", 0.0078, 0.6876, 0.9295], ["O", 0.6175, 0.4995, 0.7062], ["O", 0.7356, 0.3341, 0.5438], ["O", 0.9226, 0.8536, 0.7398], ["O", 0.7537, 0.5264, 0.9394], ["O", 0.1507, 0.6168, 0.4974], ["O", 0.0635, 0.0884, 0.9649], ["O", 0.5048, 0.8757, 0.6825], ["Hf", 0.9268, 0.9836, 0.9201], ["O", 0.5458, 0.4302, 0.9037], ["Hf", 0.0723, 0.1597, 0.5611], ["O", 0.8069, 0.2094, 0.7413], ["Hf", 0.919, 0.2909, 0.8815], ["O", 0.0743, 0.7697, 0.6784], ["O", 0.7268, 0.0033, 0.752], ["O", 0.3532, 0.648, 0.5866], ["O", 0.5165, 0.1161, 0.6651], ["O", 0.0218, 0.2167, 0.7303], ["O", 0.898, 0.8727, 0.9725], ["O", 0.7064, 0.7284, 0.8976], ["Zr", 0.9099, 0.0572, 0.7324], ["Zr", 0.3583, 0.6648, 0.8237], ["O", 0.5497, 0.2307, 0.745], ["O", 0.9442, 0.7066, 0.8429], ["O", 0.1419, 0.3973, 0.6665], ["O", 0.2957, 0.6399, 0.6852], ["O", 0.5366, 0.6872, 0.7549], ["O", 0.2853, 0.7719, 0.8799], ["O", 0.4187, 0.3902, 0.7137], ["O", 0.0562, 0.0125, 0.5225], ["O", 0.4973, 0.986, 0.7598], ["O", 0.3474, 0.5304, 0.7752], ["Zr", 0.3059, 0.966, 0.5577], ["Hf", 0.9217, 0.3368, 0.7676], ["O", 0.2486, 0.1474, 0.5276], ["O", 0.2721, 0.8905, 0.6841], ["Hf", 0.181, 0.275, 0.7135], ["O", 0.3825, 0.8717, 0.9892], ["O", 0.9421, 0.2976, 0.9491], ["Hf", 0.8875, 0.7647, 0.6781], ["O", 0.6574, 0.0495, 0.8424], ["O", 0.12, 0.3291, 0.5569], ["Zr", 0.3673, 0.347, 0.9077], ["Zr", 0.6936, 0.5875, 0.7722], ["O", 0.469, 0.3819, 0.6256], ["Hf", 0.1094, 0.7525, 0.8697], ["O", 0.4724, 0.7345, 0.941], ["O", 0.7343, 0.8907, 0.6754], ["Zr", 0.1644, 0.6879, 0.566], ["O", 0.2145, 0.2549, 0.9061], ["Hf", 0.7683, 0.5111, 0.5555], ["O", 0.7439, 0.5466, 0.8405], ["O", 0.0912, 0.4419, 0.7489], ["O", 0.31, 0.8, 0.781], ["O", 0.6921, 0.8892, 0.5794], ["Hf", 0.6545, 0.8702, 0.8597], ["Hf", 0.8104, 0.2477, 0.6042], ["O", 0.2644, 0.2954, 0.7727], ["Hf", 0.6753, 0.155, 0.7841], ["O", 0.4804, 0.8487, 0.8439], ["O", 0.4007, 0.3382, 0.9841], ["Hf", 0.1065, 0.9287, 0.6442], ["O", 0.9958, 0.1263, 0.8829], ["O", 0.0672, 0.9961, 0.7038], ["Zr", 0.5811, 0.6077, 0.9156], ["Hf", 0.851, 0.8119, 0.5741], ["O", 0.3884, 0.3642, 0.5061], ["Hf", 0.1703, 0.0919, 0.9021], ["O", 0.2658, 0.814, 0.5199], ["O", 0.0847, 0.9098, 0.9024], ["O", 0.9372, 0.8987, 0.6267], ["O", 0.6686, 0.5333, 0.6098], ["O", 0.1879, 0.5955, 0.8407], ["O", 0.7388, 0.2667, 0.8972], ["Hf", 0.8617, 0.6092, 0.8903], ["O", 0.9361, 0.0361, 0.7944], ["O", 0.8023, 0.291, 0.8189], ["Zr", 0.6581, 0.3874, 0.8529], ["O", 0.6483, 0.1229, 0.5068], ["O", 0.6032, 0.1465, 0.9823], ["Hf", 0.3693, 0.953, 0.8052], ["O", 0.1268, 0.6764, 0.7517], ["O", 0.4278, 0.9241, 0.6048], ["O", 0.4627, 0.1986, 0.9132], ["O", 0.5701, 0.5185, 0.5316], ["O", 0.5, 0.6466, 0.6524], ["O", 0.9384, 0.5832, 0.6835], ["Zr", 0.1177, 0.5836, 0.6968], ["Hf", 0.9062, 0.8615, 0.8073], ["Zr", 0.392, 0.8922, 0.9136], ["O", 0.2875, 0.1622, 0.686], ["O", 0.5605, 0.9546, 0.9139], ["O", 0.887, 0.1783, 0.5419], ["O", 0.3057, 0.0167, 0.8641], ["O", 0.555, 0.2537, 0.8291], ["O", 0.5958, 0.6096, 0.9897], ["Hf", 0.3861, 0.0241, 0.7035], ["O", 0.7263, 0.1077, 0.6201], ["Hf", 0.3724, 0.7723, 0.642], ["O", 0.1713, 0.0522, 0.6007], ["Zr", 0.7677, 0.5122, 0.6697], ["O", 0.9415, 0.463, 0.8841], ["Hf", 0.545, 0.2908, 0.6771], ["Zr", 0.6164, 0.1321, 0.9047], ["Zr", 0.0513, 0.4125, 0.6078], ["O", 0.2929, 0.4928, 0.9405], ["O", 0.0146, 0.7597, 0.5551], ["O", 0.8641, 0.8746, 0.4988], ["O", 0.7474, 0.6896, 0.715], ["Hf", 0.4474, 0.57, 0.7142], ["O", 0.8376, 0.9143, 0.8688], ["O", 0.2835, 0.0201, 0.948], ["O", 0.7155, 0.3296, 0.6582], ["Zr", 0.6378, 0.8516, 0.732], ["O", 0.4439, 0.9915, 0.5192], ["O", 0.7696, 0.0532, 0.9428], ["O", 0.2635, 0.0124, 0.7577], ["Hf", 0.1796, 0.434, 0.8089], ["O", 0.7221, 0.7926, 0.7996], ["O", 0.9834, 0.2262, 0.6186], ["O", 0.2198, 0.8285, 0.6038], ["O", 0.5794, 0.4578, 0.7926], ["Hf", 0.1508, 0.8479, 0.7443], ["O", 0.9422, 0.4967, 0.5292]]}, "structure_after_r2scan": {"lattice_angstrom": [[11.361, 0.0, 0.0], [0.0, 11.361, 0.0], [0.0, 0.0, 29.767]], "sites_fractional": [["Ge", 0.9782, 0.9748, 0.4722], ["Ge", 0.2855, 0.2573, 0.4835], ["Ge", 0.0194, 0.523, 0.4821], ["Ge", 0.237, 0.7387, 0.4681], ["Ge", 0.5338, 0.0392, 0.4773], ["Ge", 0.7593, 0.2307, 0.4959], ["Ge", 0.4934, 0.4685, 0.4821], ["Ge", 0.7733, 0.7615, 0.4704], ["Ge", 0.1303, 0.3685, 0.4385], ["Ge", 0.3911, 0.1366, 0.4278], ["Ge", 0.1205, 0.8733, 0.4243], ["Ge", 0.3864, 0.616, 0.4328], ["Ge", 0.6428, 0.3644, 0.4364], ["Ge", 0.8719, 0.1288, 0.4322], ["Ge", 0.6229, 0.8778, 0.4323], ["Ge", 0.8885, 0.6238, 0.4268], ["Ge", 0.002, 0.2515, 0.3847], ["Ge", 0.2561, 0.006, 0.3827], ["Ge", 0.0012, 0.7499, 0.3775], ["Ge", 0.2491, 0.4972, 0.3851], ["Ge", 0.5112, 0.2607, 0.3809], ["Ge", 0.7497, 0.0015, 0.3828], ["Ge", 0.5002, 0.75, 0.3832], ["Ge", 0.7495, 0.4983, 0.3836], ["Ge", 0.125, 0.125, 0.334], ["Ge", 0.375, 0.375, 0.334], ["Ge", 0.125, 0.625, 0.334], ["Ge", 0.375, 0.875, 0.334], ["Ge", 0.625, 0.125, 0.334], ["Ge", 0.875, 0.375, 0.334], ["Ge", 0.625, 0.625, 0.334], ["Ge", 0.875, 0.875, 0.334], ["Ge", 0.0, 0.0, 0.2862], ["Ge", 0.25, 0.25, 0.2862], ["Ge", 0.0, 0.5, 0.2862], ["Ge", 0.25, 0.75, 0.2862], ["Ge", 0.5, 0.0, 0.2862], ["Ge", 0.75, 0.25, 0.2862], ["Ge", 0.5, 0.5, 0.2862], ["Ge", 0.75, 0.75, 0.2862], ["Ge", 0.125, 0.375, 0.2385], ["Ge", 0.375, 0.125, 0.2385], ["Ge", 0.125, 0.875, 0.2385], ["Ge", 0.375, 0.625, 0.2385], ["Ge", 0.625, 0.375, 0.2385], ["Ge", 0.875, 0.125, 0.2385], ["Ge", 0.625, 0.875, 0.2385], ["Ge", 0.875, 0.625, 0.2385], ["Ge", 0.0, 0.25, 0.1908], ["Ge", 0.25, 0.0, 0.1908], ["Ge", 0.0, 0.75, 0.1908], ["Ge", 0.25, 0.5, 0.1908], ["Ge", 0.5, 0.25, 0.1908], ["Ge", 0.75, 0.0, 0.1908], ["Ge", 0.5, 0.75, 0.1908], ["Ge", 0.75, 0.5, 0.1908], ["Ge", 0.125, 0.125, 0.1431], ["Ge", 0.375, 0.375, 0.1431], ["Ge", 0.125, 0.625, 0.1431], ["Ge", 0.375, 0.875, 0.1431], ["Ge", 0.625, 0.125, 0.1431], ["Ge", 0.875, 0.375, 0.1431], ["Ge", 0.625, 0.625, 0.1431], ["Ge", 0.875, 0.875, 0.1431], ["Ge", 0.9963, 0.9968, 0.0924], ["Ge", 0.2433, 0.2535, 0.0961], ["Ge", 0.0024, 0.4968, 0.0899], ["Ge", 0.2429, 0.7487, 0.0938], ["Ge", 0.5037, 0.9938, 0.0962], ["Ge", 0.7518, 0.2522, 0.0965], ["Ge", 0.5006, 0.5014, 0.0961], ["Ge", 0.7513, 0.7535, 0.0921], ["Ge", 0.1237, 0.3605, 0.0393], ["Ge", 0.3687, 0.1194, 0.0555], ["Ge", 0.1145, 0.8646, 0.0415], ["Ge", 0.3677, 0.6173, 0.0489], ["Ge", 0.6291, 0.3776, 0.0494], ["Ge", 0.868, 0.128, 0.0473], ["Ge", 0.6209, 0.8748, 0.0421], ["Ge", 0.8743, 0.6278, 0.0415], ["Ge", 0.9968, 0.2219, 0.9923], ["Ge", 0.2676, 0.982, 0.0063], ["Ge", 0.9759, 0.7599, 0.9854], ["Ge", 0.288, 0.461, 0.9982], ["Ge", 0.4952, 0.2442, 0.0134], ["Ge", 0.7118, 0.0427, 0.9995], ["Ge", 0.4805, 0.7469, 0.0017], ["Ge", 0.7176, 0.5269, 0.9987], ["O", 0.8544, 0.4411, 0.611], ["O", 0.0276, 0.339, 0.8243], ["Hf", 0.4193, 0.3577, 0.7803], ["Zr", 0.6031, 0.979, 0.6254], ["O", 0.0743, 0.8543, 0.8092], ["O", 0.1017, 0.5864, 0.612], ["O", 0.8233, 0.6928, 0.6102], ["O", 0.7583, 0.6899, 0.5239], ["Zr", 0.4781, 0.5487, 0.5961], ["O", 0.4823, 0.6315, 0.8575], ["O", 0.3242, 0.3918, 0.8417], ["O", 0.8004, 0.4724, 0.7454], ["O", 0.9939, 0.6965, 0.9291], ["O", 0.594, 0.4969, 0.7041], ["O", 0.7294, 0.3513, 0.5423], ["O", 0.8974, 0.8533, 0.7363], ["O", 0.743, 0.5298, 0.9395], ["O", 0.1462, 0.6215, 0.4973], ["O", 0.0539, 0.0929, 0.9652], ["O", 0.4854, 0.8895, 0.6849], ["Hf", 0.9109, 0.9859, 0.9164], ["O", 0.5338, 0.4337, 0.9017], ["Hf", 0.0606, 0.1698, 0.5582], ["O", 0.7801, 0.2072, 0.7521], ["Hf", 0.9087, 0.3011, 0.883], ["O", 0.0573, 0.7766, 0.6756], ["O", 0.7028, 0.9963, 0.7444], ["O", 0.3411, 0.6626, 0.5861], ["O", 0.4962, 0.128, 0.6633], ["O", 0.9953, 0.2224, 0.7294], ["O", 0.888, 0.8815, 0.9722], ["O", 0.6916, 0.7335, 0.8977], ["Zr", 0.8873, 0.0604, 0.7336], ["Zr", 0.3463, 0.6755, 0.8223], ["O", 0.5254, 0.2472, 0.7407], ["O", 0.9315, 0.7059, 0.8419], ["O", 0.12, 0.4061, 0.6645], ["O", 0.2781, 0.6516, 0.6837], ["O", 0.5225, 0.6896, 0.753], ["O", 0.2715, 0.7794, 0.8789], ["O", 0.3914, 0.4006, 0.711], ["O", 0.0506, 0.0206, 0.5203], ["O", 0.4729, 0.0282, 0.7631], ["O", 0.3342, 0.5384, 0.7745], ["Zr", 0.2923, 0.9763, 0.5555], ["Hf", 0.9043, 0.3421, 0.7696], ["O", 0.24, 0.1564, 0.5263], ["O", 0.2539, 0.9027, 0.6826], ["Hf", 0.1549, 0.2847, 0.7123], ["O", 0.376, 0.8753, 0.9891], ["O", 0.924, 0.3033, 0.952], ["Hf", 0.872, 0.7656, 0.6724], ["O", 0.6391, 0.0484, 0.8399], ["O", 0.1098, 0.3385, 0.5541], ["Zr", 0.3563, 0.3499, 0.9067], ["Zr", 0.6751, 0.5905, 0.773], ["O", 0.4504, 0.3979, 0.6234], ["Hf", 0.0955, 0.7568, 0.8683], ["O", 0.4584, 0.7344, 0.9409], ["O", 0.7144, 0.8801, 0.6673], ["Zr", 0.1532, 0.6994, 0.5648], ["O", 0.2037, 0.2585, 0.9086], ["Hf", 0.7607, 0.5313, 0.5586], ["O", 0.7251, 0.5524, 0.8418], ["O", 0.0695, 0.4465, 0.748], ["O", 0.2967, 0.8083, 0.7787], ["O", 0.6791, 0.9002, 0.5749], ["Hf", 0.6383, 0.8684, 0.8573], ["Hf", 0.7952, 0.2567, 0.6], ["O", 0.2446, 0.3043, 0.7703], ["Hf", 0.6264, 0.135, 0.7779], ["O", 0.4632, 0.8553, 0.8402], ["O", 0.3956, 0.3412, 0.9838], ["Hf", 0.0899, 0.9403, 0.6431], ["O", 0.9807, 0.1332, 0.8838], ["O", 0.0445, 0.0015, 0.7031], ["Zr", 0.5693, 0.6085, 0.9147], ["Hf", 0.8414, 0.8274, 0.5689], ["O", 0.3812, 0.3722, 0.5048], ["Hf", 0.1558, 0.0966, 0.9034], ["O", 0.2563, 0.8231, 0.5182], ["O", 0.0693, 0.9154, 0.9004], ["O", 0.922, 0.9072, 0.624], ["O", 0.6552, 0.5435, 0.6117], ["O", 0.1766, 0.604, 0.8393], ["O", 0.7241, 0.2653, 0.8967], ["Hf", 0.8481, 0.6127, 0.8901], ["O", 0.9175, 0.029, 0.7941], ["O", 0.8044, 0.3266, 0.8252], ["Zr", 0.6447, 0.3854, 0.8503], ["O", 0.6374, 0.1323, 0.5053], ["O", 0.5922, 0.1466, 0.982], ["Hf", 0.3484, 0.964, 0.8051], ["O", 0.1106, 0.6804, 0.7493], ["O", 0.4152, 0.9336, 0.6039], ["O", 0.4528, 0.2015, 0.912], ["O", 0.5595, 0.5319, 0.5316], ["O", 0.4859, 0.6612, 0.6526], ["O", 0.9208, 0.5892, 0.6809], ["Zr", 0.1, 0.5904, 0.6936], ["Hf", 0.8906, 0.855, 0.8041], ["Zr", 0.3799, 0.8937, 0.9138], ["O", 0.262, 0.171, 0.6853], ["O", 0.5478, 0.9531, 0.9121], ["O", 0.8735, 0.1871, 0.5379], ["O", 0.2889, 0.023, 0.8641], ["O", 0.5406, 0.2549, 0.825], ["O", 0.5849, 0.6108, 0.9892], ["Hf", 0.3666, 0.0396, 0.7027], ["O", 0.7096, 0.1159, 0.6164], ["Hf", 0.3568, 0.7848, 0.6414], ["O", 0.155, 0.0627, 0.5993], ["Zr", 0.7511, 0.5057, 0.672], ["O", 0.9375, 0.4723, 0.8871], ["Hf", 0.5237, 0.3044, 0.6745], ["Zr", 0.6054, 0.1318, 0.9037], ["Zr", 0.0355, 0.4238, 0.6035], ["O", 0.2837, 0.4945, 0.9412], ["O", 0.0077, 0.7765, 0.5519], ["O", 0.8571, 0.8839, 0.495], ["O", 0.7302, 0.6861, 0.711], ["Hf", 0.4269, 0.5764, 0.7119], ["O", 0.8215, 0.9133, 0.8661], ["O", 0.2698, 0.0189, 0.948], ["O", 0.6986, 0.33, 0.657], ["Zr", 0.6276, 0.8388, 0.7247], ["O", 0.4339, 0.999, 0.5189], ["O", 0.7558, 0.0529, 0.9421], ["O", 0.2418, 0.0162, 0.7568], ["Hf", 0.164, 0.4424, 0.8075], ["O", 0.7061, 0.788, 0.7973], ["O", 0.9685, 0.2359, 0.6143], ["O", 0.2058, 0.8412, 0.6025], ["O", 0.5617, 0.4646, 0.7927], ["Hf", 0.137, 0.8524, 0.742], ["O", 0.9422, 0.509, 0.5339]]}, "definitions": "The barrier for holes is the channel's valence edge less the insulator's, and that for electrons is the insulator's conduction edge less the channel's. By our own rule, the glass's valence edge passes over one filled level for every 20 anions, which in oxides usually puts it 0.2 to 0.7 eV under the highest, and with nitrogen can put it further. Its conduction edge passes over up to as many empty levels that are spread over fewer than ten atoms.", "run_times": ["r²SCAN and HSE06 on the channel's crystal in our DFT code (8 atoms): 44 s on 16 vCPUs (Intel Xeon).", "melt, quench and vibrations of the glass with PET-MAD, 6 runs (99 atoms): 1,323 to 3,395 s each on 4 vCPUs (AMD EPYC, Intel Xeon).", "r²SCAN relaxation of the glass in our DFT code, 6 runs (99 atoms): 97 to 280 s each on 16 vCPUs (AMD EPYC, Intel Xeon).", "levels of the glass in our DFT code, once with HSE06 and twice with dielectric-dependent PBE0, 6 runs (99 atoms): 339 to 911 s each on 16 vCPUs (AMD EPYC, Intel Xeon).", "melt and quench of the insulator on the channel with PET-MAD, 10 runs (224 atoms): 1,032 to 2,137 s each on 16 vCPUs (AMD EPYC).", "r²SCAN relaxation of the stack in our DFT code, 10 runs (224 atoms): 216 to 838 s each on 16 vCPUs (AMD EPYC, Intel Xeon)."]}